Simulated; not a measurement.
{"formula": "CsCoRhSe3", "space_group": "P2_1/m", "property": "altermagnetism and spin splitting", "method": {"name": "r²SCAN+rVV10", "program": "dft", "known_error": "Its classing of a given order agreed with a second analysis for all 137 antiferromagnets in our tests, so it is as sure as the calculated order and structure."}, "notes": ["These values belong to the calculated collinear order, which may well not be the real one, and another order would have others.", "In the calculated order, spins are opposed in half of the Co–Co pairs at 2.67 Å and in all at 3.80 Å. The real crystal's pattern can be another.", "The remaining notes are on the crystal's structure and ground state.", "r²SCAN's large moments can open a gap in a chalcogenide or pnictide of Fe, Co or Ni that is really a metal, as FeSe is, though a real gap may also be over twice as wide.", "r²SCAN+rVV10 can choose the wrong magnetic order, or give one to a crystal that really has none."], "caution": "The crystal's structure or ground state is in some doubt; see the notes after the results.", "values": {"is_altermagnet": false, "largest_spin_moment_within_a_sphere_μB": 2.16}, "structure": {"cell": {"a": 8.839, "b": 3.797, "c": 9.817, "beta": 115.37}, "sites": [["Cs", "2e", 0.017, 0.25, 0.2633], ["Co", "2e", 0.5186, 0.25, 0.6016], ["Rh", "2e", 0.4773, 0.25, 0.1526], ["Se", "2e", 0.3542, 0.25, 0.8749], ["Se", "2e", 0.6643, 0.25, 0.4384], ["Se", "2e", 0.7208, 0.25, 0.854]], "relaxed_in": "r²SCAN+rVV10", "starting_structure": "a calculated one from the Alexandria database"}, "ground_state": {"method": "r²SCAN+rVV10", "program": "dft", "energy_above_hull_meV_per_atom": 12, "magnetic_order": "antiferromagnetic"}, "notes_on_the_results": {"notes": ["It isn't an altermagnet, since a translation takes one spin's atoms to the other's, which makes the two spins' bands the same at every k-point. None of the orders that were searched is one.", "The remaining notes are on the crystal's structure and ground state.", "In its magnetic order, a distortion strains the crystal by up to 0.8% and shifts atoms by up to 0.08 Å, which is averaged out in the structure that is given."]}}